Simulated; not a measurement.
{"formula": "Zr5Ge2Te", "space_group": "I4/mcm", "property": "relaxed structure and formation energy", "method": {"name": "r²SCAN", "program": "dft", "known_error": "On alloys and other crystals with few anions or none in our tests, it missed measured formation enthalpies by 0.05 eV per atom and volumes by 1.5% on average. Its competing phases and elements may have used any of our builds. Put on one zero, their energies agreed within 0.13 meV per atom in nine of ten, but about one magnetic run in fifty ended in another state."}, "notes": ["A learned potential took the relaxation's first steps, and DFT finished it. No distortion of lower symmetry was looked for, except any that an order of spins or orbitals brings, so the crystal may be unstable against one.", "The values with spin–orbit coupling rest on a further run, with no atom moved. All the others leave it out.", "The hull is built from a list of measured and predicted phases of these elements, in the same method. Most of those were relaxed by a learned potential and then loosely by DFT, which in a few left the potential's cell as it was.", "In our tests the cohesive energies of 22 transition metals missed by 0.4 eV per atom on average, and a compound carries its elements' errors in proportion.", "The states at the Fermi level are averaged over about 0.1 eV.", "A label such as Zr1 counts that element's sites, in the structure's order.", "Our list of phases has no other structure of this formula, so none was compared."], "values": {"formation_energy_eV_per_atom": -0.873, "energy_above_hull_meV_per_atom": 0, "cohesive_energy_eV_per_atom": 5.68, "band_gap_eV": 0.0, "states_at_fermi_level_per_eV_per_atom": 0.57, "unenhanced_sommerfeld_coefficient_mJ_per_K2_per_mol_of_atoms": 1.35, "density_g_per_cm3": 7.38, "volume_Å3_per_atom": 20.5, "magnetic_order": "none", "formation_energy_with_spin_orbit_eV_per_atom": -0.871, "band_gap_with_spin_orbit_eV": 0.0, "states_at_fermi_level_with_spin_orbit_per_eV_per_atom": 0.57, "dimensions_of_bonding": 3, "is_polar": false, "nearest_neighbours_Å": {"Zr–Ge": 2.76, "Zr–Te": 2.99}, "neighbours": {"Zr1": "4 Ge at 2.76 Å, 2 Te at 3.24 Å and 8 Zr at 3.27 Å", "Zr2": "3 Ge (1 at 2.78 and 2 at 2.85 Å), 2 Te at 2.99 Å and 11 Zr at 3.24 to 3.79 Å", "Ge": "8 Zr (2 at 2.76, 2 at 2.78 and 4 at 2.85 Å) and 1 Ge at 2.76 Å", "Te": "10 Zr (8 at 2.99 and 2 at 3.24 Å)"}, "lowest_mixture_of_other_formulas": [{"formula": "Zr2Ge", "space_group": "I4/mcm", "share_of_atoms": 0.469, "formation_energy_eV_per_atom": -0.806, "structure_is_by_analogy": true}, {"formula": "Zr5Te4", "space_group": "I4/m", "share_of_atoms": 0.281, "formation_energy_eV_per_atom": -0.961, "structure_is_from": "the Materials Project"}, {"formula": "Zr5Ge3", "space_group": "P6_3/mcm", "share_of_atoms": 0.25, "formation_energy_eV_per_atom": -0.874, "structure_is_from": "the Materials Project"}], "energy_above_that_mixture_meV_per_atom": -6}, "structure": {"cell": {"a": 7.113, "c": 12.969}, "sites": [["Zr", "4c", 0, 0, 0], ["Zr", "16l", 0.1608, 0.6608, 0.1461], ["Ge", "8h", 0.3627, 0.8627, 0], ["Te", "4a", 0, 0, 0.25]], "relaxed_in": "r²SCAN", "before_relaxation": {"source": "a guess, made by putting other elements into another crystal's structure, and relaxing or resizing it with learned potentials", "space_group": "I4/mcm", "cell": {"a": 7.154, "c": 12.885}, "sites": [["Zr", "4c", 0, 0, 0], ["Zr", "16l", 0.1627, 0.6627, 0.1449], ["Ge", "8h", 0.3661, 0.8661, 0], ["Te", "4a", 0, 0, 0.25]]}}, "notes_on_the_results": {"notes": ["The formation energy is relative to ω-Zr (lower in r²SCAN than its usual form), diamond Ge and trigonal Te.", "The relaxed crystal is itself among the listed phases, one built by analogy with a form of Zr₅Ge₂Bi.", "No lower state came from starting with parallel spins."]}, "run_times": {"relaxation_and_ground_state": ["The learned potential PET-MAD, first guess at the structure, which DFT may not use (16 atoms): 13 s on 4 vCPUs (AMD EPYC).", "r²SCAN single point, 5 runs (16 atoms): from 11 s (5×5×5 k-mesh, light settings) to 22 s (288 k-points) on 4 vCPUs (AMD EPYC), summing to 88 s.", "r²SCAN relaxation (16 atoms, 147 k-points, 6 steps): 16 s on 16 vCPUs (AMD EPYC).", "r²SCAN single point with band energies (16 atoms, 147 k-points, bands at 94 k-points): 18 s on 16 vCPUs (AMD EPYC).", "r²SCAN single point with density of states (16 atoms, 75 k-points, 600-point k-mesh for the density of states): 12 s on 16 vCPUs (AMD EPYC).", "r²SCAN+SOC single point with density of states (16 atoms, 75 k-points, 600-point k-mesh for the density of states): 40 s on 16 vCPUs (AMD EPYC).", "Together these used 30 vCPU-minutes."]}}